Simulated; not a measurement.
{"formula": "FrNp3O9", "space_group": "P-1", "property": "Mössbauer parameters", "of": {"nucleus": "237Np"}, "method": {"name": "r²SCAN", "program": "dft", "known_error": "In our tests its isomer shifts missed 6 measured ones by 6 mm/s on average, of a range of 92."}, "notes": ["The parameters are for atoms at rest. They are calculated with harder PAW data than usual. Velocities are for the γ ray of 59.54 keV. They are calculated without the U, on the structure and in the magnetic order that r²SCAN+U gave. The coupling is eQVzz, for the ground level's tabulated quadrupole moment Q of +3886 mb (Stone, IAEA, INDC(NDS)-0833, 2021). A site's number counts its element's sites in the structure's order.", "The isomer shift is against NpAl₂, from the density at the nucleus by a straight line that is fitted to the measured shifts of 6 sites. So few sites, of which only one is in a metal, make the known error itself unsure. The one of Np(VI) was missed by 16 mm/s when it was left out of the fit. We haven't compared this nucleus's calculated couplings with measured ones.", "Spin–orbit coupling is left out, which can move the gradients at and beside Np. In our tests it moved some heavy elements' by next to nothing, and Bi's in Bi₂Se₃ by over half.", "The gradients are those of the magnetic state, whose order, uneven filling of the orbitals or slight distortion can give a site a gradient or an asymmetry that the structure's symmetry forbids.", "The line was fitted to shifts from −57 to +35 mm/s, so one outside that range may be further off.", "The remaining notes are on the crystal's structure and ground state.", "Nearly all the compounds of Fr from which the hull is built are copies of like elements' compounds, so a missing competing phase is likelier than usual.", "The ground state's moments on neptunium are the spins alone, without the orbital moments that spin–orbit coupling brings. The real moments on neptunium, and their order, may be quite different, or they may vanish.", "With spin–orbit coupling a gap in r²SCAN+U is usually too narrow, so it needn't be nearer the real one than the gap without.", "r²SCAN+U can choose the wrong magnetic order, or give one to a crystal that really has none.", "With a U, an order of the f orbitals can distort a crystal far more than it really does."], "caution": "The crystal's structure or ground state is in some doubt; see the notes after the results.", "values": {"sites": {"Np1": {"isomer_shift_mm_per_s": -58, "quadrupole_coupling_mm_per_s": null}, "Np2": {"isomer_shift_mm_per_s": -60, "quadrupole_coupling_mm_per_s": null}, "Np3": {"isomer_shift_mm_per_s": -35, "quadrupole_coupling_mm_per_s": null}}, "mean_isomer_shift_mm_per_s": -51}, "structure": {"cell": {"a": 4.152, "b": 7.98, "c": 8.032, "alpha": 60.75, "beta": 89.83, "gamma": 89.68}, "sites": [["Fr", "1a", 0, 0, 0], ["Np", "1e", 0.5, 0.5, 0], ["Np", "1f", 0.5, 0, 0.5], ["Np", "1h", 0.5, 0.5, 0.5], ["O", "1b", 0, 0, 0.5], ["O", "1c", 0, 0.5, 0], ["O", "1g", 0, 0.5, 0.5], ["O", "2i", 0.4946, 0.212, 0.5891], ["O", "2i", 0.4987, 0.5943, 0.1774], ["O", "2i", 0.4997, 0.1956, 0.2279]], "relaxed_in": "r²SCAN+U (U = 1 eV on Np)", "starting_structure": "a guess, made by putting other elements into another crystal's structure, with its cell estimated from like compounds, by learned potentials and a fit to DFT's volumes"}, "ground_state": {"method": "r²SCAN+U", "program": "dft", "energy_above_hull_meV_per_atom": 0, "magnetic_order": "antiferromagnetic"}, "notes_on_the_results": {"notes": ["At Np1 the calculation gives a quadrupole coupling eQVzz of +73.44 mm/s, from Vzz = +37.5 towards a neighbouring O and η = 0.28, with Vzz in 10²¹ V/m².", "At Np2 the calculation gives a quadrupole coupling eQVzz of +40.62 mm/s, from Vzz = +20.8 towards a neighbouring O and η = 0.18, with Vzz in 10²¹ V/m².", "At Np3 the calculation gives a quadrupole coupling eQVzz of +46.37 mm/s, from Vzz = +23.7 at 73° to its shortest bond (to O) and η = 0.45, with Vzz in 10²¹ V/m².", "No quadrupole coupling is given as a value, since the f shell may be partly filled, and this calculation can't be relied on for which of its orbitals are filled.", "No hyperfine field is given, since at Np it usually comes mostly from the 5f electrons' orbital moment, which needs spin–orbit coupling.", "The remaining notes are on the crystal's structure and ground state.", "The crystal's structure is within 0.1 Å of space group P2/m.", "The crystal's relaxation began in space group P6/mmm with 13 atoms in the primitive cell, and didn't keep that symmetry.", "The electrons with a U may settle in several states, and this is the lowest that a search found in this cell."]}, "run_times": {"this_property": ["r²SCAN single point, 2 runs (26 atoms, spin-polarised): 63 s (3×3×3 k-mesh) and 2.1 min (120 k-points) on 16 vCPUs.", "r²SCAN single point with electric field gradients (26 atoms, 120 k-points, spin-polarised, 800 eV cutoff): 11 min on 16 vCPUs (Intel Xeon).", "Together these used 3.8 vCPU-hours."]}}